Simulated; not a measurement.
{"material": "amorphous Si₀.₇Zr₀.₃O₁.₄₅N₀.₃₆ on monolayer WSe₂", "family": "amorphous insulators on monolayer channels", "design": {"channel": "WSe2", "host": "Si", "guest": "Zr", "share": 0.3, "nitrogen": 0.2}, "what": "one periodic stack of amorphous Si₀.₇Zr₀.₃O₁.₄₅N₀.₃₆ and monolayer WSe₂, with two interfaces", "formula": "W12Zr14H8N18O71Se24Si33", "method": "A stack is periodic, with one perfect trigonal prismatic sheet of 12 formula units between the two faces of a film of the insulator. The film was melted and quenched alone by the learned potential PET-MAD, with every mass set to 25 u, and four hydrogens on each face, which extra anions balance (two H₂O in an oxide). Restraints kept it within 21 Å, the anions apart, and each hydrogen on an anion near its face. That potential, with D3's dispersion, laid the sheet on the film and set the stack's height. Then r²SCAN+rVV10 relaxed its atoms for up to about eight steps at Γ, and r²SCAN at one other k-point lined up the sheet and the film's middle by the potentials at their atoms. The insulator's edges are medians over 6 cells of the glass alone, which PET-MAD quenched and r²SCAN relaxed. They are from PBE0 with 1/ε∞ of exact exchange, in one snapshot of PET-MAD's zero-point and 300 K vibrations. The sheet is cut from the 2H crystal, as r²SCAN+rVV10 relaxes that. Its edges are the free sheet's in HSE06, each moved as spin–orbit coupling moves r²SCAN's. The code is our DFT code, but for the crystal, the spin–orbit shifts and the glass's ε∞, which are VASP's.", "check_against_measurements": {"summary": "This method failed its check, against 20 barriers for holes by photoemission on MoS₂ and WS₂ of one or more layers. A change of insulator was 1.31 eV off (root mean square), where 0.5 was allowed and predicting no change gives 1.28. The values were 1.0 eV off, and the worst, one each of TiO₂ and ZnO, 2.5 eV. Three changes of channel on silica were 0.95 eV off, against 0.57. Six conduction edges by internal photoemission were from 0.4 eV too low to 1.4 eV too high. These figures are from before hydrogen was tethered to the anions in the melt. The channel's gap, which the barrier for electrons subtracts, is unchecked, as are the density, the permittivity and the bonds.", "properties": {}}, "caveats": ["The barriers rest on the dipoles of the film's faces, which the potential and the assumed amount of hydrogen set, and the standard errors leave that out. The potential feels no long-range field, and nothing keeps a film unpolarised. So a stack's barriers are for the film's middle, between faces whose own can differ by 2 eV. An insulator that is grown on a sheet may meet it quite differently, and its screening of the sheet's gap isn't included.", "A stack has a gap if r²SCAN gives it over 0.3 eV at its one k-point. The others are averaged in, and the mean is unsound if they are the majority.", "By our own rule, a cell is partly crystallised if its cations' strongest Bragg peak is over half a perfect crystal's. Glassy ones have 0.15 to 0.4 of it, and some lie between.", "The hybrid's gaps of these glasses can miss those of real films by about 2 eV either way. Silica's is 9.9 eV against a measured 8.9 (Afanas'ev and Stesmans, 2000).", "The quick quench leaves defects in some films, such as molecules of water, or silicon with under four anions."], "against_photoemission": "This very pair wasn't compared. In the check's SiO₂ on multilayer WSe₂, the insulator's conduction edge over the channel's valence edge is 0.41 eV below one group's measured value. Nitrogen moves the valence edge, and this design may miss by another amount.", "this_stack": {"electron_barrier_ev": 0.547, "hole_barrier_ev": 4.182, "r2scan_gap_at_one_k_point_ev": 1.293}, "mean_of_all_stacks": {"electron_barrier_ev": 1.341, "hole_barrier_ev": 3.385, "percent_with_a_gap": 93.75}, "partly_crystallised": false, "strongest_bragg_peak_of_the_cations": 0.16, "closest_pair_across_without_hydrogen": {"atoms": "Se–O", "angstrom": 2.97}, "hydrogens_on_no_anion": 0, "oxygens_with_two_or_more_hydrogens": 2, "silicons_with_under_four_anions": 0, "quench_ps": 14.4, "structure_from_learned_potential": {"lattice_angstrom": [[11.424, 0.0, 0.0], [-5.712, 9.894, 0.0], [0.0, 0.0, 26.693]], "sites_fractional": [["W", 0.1538, 0.6631, 0.0538], ["Se", 0.8226, 0.3333, 0.9901], ["Se", 0.823, 0.3327, 0.1147], ["W", 0.3219, 0.9998, 0.0538], ["Se", 0.9898, 0.6658, 0.9908], ["Se", 0.9876, 0.6655, 0.1157], ["W", 0.1555, 0.1658, 0.0521], ["Se", 0.8222, 0.8314, 0.99], ["Se", 0.8215, 0.8333, 0.1146], ["W", 0.3218, 0.499, 0.0533], ["Se", 0.9893, 0.1665, 0.9892], ["Se", 0.9881, 0.1654, 0.1137], ["W", 0.4897, 0.8319, 0.0533], ["Se", 0.1572, 0.5006, 0.9905], ["Se", 0.1544, 0.497, 0.1157], ["W", 0.489, 0.3326, 0.0527], ["Se", 0.1557, 0.9979, 0.9908], ["Se", 0.1545, 0.9999, 0.1153], ["W", 0.6555, 0.6657, 0.0527], ["Se", 0.3229, 0.3334, 0.9899], ["Se", 0.3215, 0.3315, 0.1151], ["W", 0.8218, 0.999, 0.0516], ["Se", 0.4885, 0.6657, 0.9907], ["Se", 0.489, 0.6653, 0.1157], ["W", 0.6558, 0.1668, 0.0525], ["Se", 0.3211, 0.8306, 0.9931], ["Se", 0.3221, 0.832, 0.1158], ["W", 0.8226, 0.4994, 0.0527], ["Se", 0.4886, 0.1647, 0.991], ["Se", 0.4897, 0.167, 0.1153], ["W", 0.9882, 0.832, 0.0529], ["Se", 0.6564, 0.4993, 0.9905], ["Se", 0.6554, 0.4992, 0.115], ["W", 0.9898, 0.3335, 0.052], ["Se", 0.6541, 0.9987, 0.99], ["Se", 0.6558, 0.0007, 0.1136], ["O", 0.9484, 0.1131, 0.3797], ["O", 0.6509, 0.919, 0.6425], ["Si", 0.8075, 0.8163, 0.7593], ["Si", 0.6682, 0.1881, 0.701], ["O", 0.4415, 0.4893, 0.726], ["Si", 0.4983, 0.28, 0.389], ["O", 0.1288, 0.399, 0.4109], ["O", 0.1157, 0.9197, 0.8633], ["O", 0.7299, 0.8877, 0.4778], ["O", 0.0363, 0.7603, 0.785], ["Zr", 0.2631, 0.3951, 0.572], ["Si", 0.015, 0.7596, 0.7243], ["Si", 0.8547, 0.4647, 0.7521], ["O", 0.9812, 0.0652, 0.5095], ["Si", 0.8498, 0.3091, 0.2996], ["Zr", 0.5636, 0.7055, 0.5042], ["O", 0.1496, 0.8668, 0.6962], ["O", 0.8628, 0.6963, 0.86], ["O", 0.3471, 0.1362, 0.8825], ["O", 0.9048, 0.0467, 0.668], ["O", 0.7429, 0.7479, 0.2523], ["O", 0.5183, 0.7534, 0.2539], ["O", 0.211, 0.652, 0.4215], ["N", 0.4126, 0.1631, 0.6144], ["N", 0.2041, 0.2956, 0.3081], ["Si", 0.8001, 0.4789, 0.3613], ["O", 0.7287, 0.3165, 0.5016], ["Si", 0.7351, 0.6391, 0.422], ["O", 0.5071, 0.3138, 0.4591], ["N", 0.5567, 0.0691, 0.5449], ["O", 0.9353, 0.5938, 0.7103], ["O", 0.7054, 0.104, 0.4604], ["Si", 0.28, 0.986, 0.8573], ["Si", 0.687, 0.853, 0.2555], ["Si", 0.9848, 0.1922, 0.5357], ["O", 0.7613, 0.1204, 0.7115], ["N", 0.6988, 0.8517, 0.7303], ["O", 0.7423, 0.5884, 0.3656], ["Si", 0.3739, 0.4297, 0.3246], ["O", 0.2937, 0.0838, 0.4771], ["O", 0.5282, 0.092, 0.7305], ["O", 0.2574, 0.2912, 0.4586], ["O", 0.0929, 0.3445, 0.5159], ["Zr", 0.0523, 0.6908, 0.4411], ["O", 0.4157, 0.115, 0.3915], ["Zr", 0.1427, 0.5298, 0.3573], ["N", 0.2479, 0.4944, 0.2316], ["N", 0.0218, 0.3952, 0.3003], ["O", 0.3342, 0.891, 0.8789], ["O", 0.2967, 0.8511, 0.5341], ["O", 0.5981, 0.4918, 0.8596], ["O", 0.436, 0.9454, 0.6309], ["O", 0.1941, 0.5058, 0.8079], ["Zr", 0.5601, 0.6618, 0.6917], ["Si", 0.7317, 0.6073, 0.5913], ["O", 0.1852, 0.5894, 0.7111], ["Si", 0.4946, 0.8414, 0.6251], ["O", 0.0169, 0.7856, 0.5062], ["Si", 0.8022, 0.0621, 0.3534], ["Si", 0.7325, 0.5834, 0.8274], ["O", 0.0794, 0.5925, 0.5049], ["O", 0.0372, 0.2857, 0.8499], ["Si", 0.1256, 0.3596, 0.2633], ["Si", 0.2412, 0.6067, 0.6539], ["O", 0.0711, 0.2141, 0.5884], ["Si", 0.8469, 0.1032, 0.2449], ["O", 0.871, 0.7828, 0.4318], ["O", 0.3541, 0.5519, 0.5222], ["O", 0.677, 0.9483, 0.387], ["O", 0.7917, 0.212, 0.2488], ["O", 0.3824, 0.3043, 0.5414], ["Si", 0.5123, 0.0957, 0.6045], ["O", 0.9005, 0.8023, 0.7159], ["Si", 0.2663, 0.0262, 0.4182], ["Si", 0.4257, 0.1218, 0.7622], ["O", 0.1975, 0.8676, 0.4165], ["Zr", 0.2913, 0.3056, 0.7313], ["O", 0.8387, 0.1816, 0.5446], ["N", 0.96, 0.553, 0.3838], ["N", 0.3313, 0.5597, 0.3306], ["Si", 0.452, 0.8987, 0.5238], ["O", 0.788, 0.4101, 0.3061], ["N", 0.6454, 0.428, 0.5928], ["Zr", 0.1124, 0.7557, 0.5658], ["O", 0.7821, 0.4921, 0.7984], ["O", 0.4961, 0.8124, 0.565], ["Zr", 0.0192, 0.2448, 0.6591], ["O", 0.9151, 0.9031, 0.804], ["O", 0.7034, 0.666, 0.7831], ["O", 0.8855, 0.6234, 0.6021], ["O", 0.125, 0.9212, 0.5968], ["O", 0.2758, 0.2927, 0.8069], ["O", 0.4851, 0.0028, 0.2174], ["Zr", 0.2197, 0.0376, 0.6533], ["O", 0.4685, 0.4989, 0.2751], ["Si", 0.678, 0.3784, 0.4581], ["O", 0.9294, 0.3509, 0.6374], ["O", 0.123, 0.3393, 0.7273], ["Si", 0.7081, 0.1676, 0.5143], ["Zr", 0.146, 0.2271, 0.3891], ["N", 0.9995, 0.4803, 0.8895], ["Si", 0.6467, 0.9465, 0.4458], ["N", 0.4928, 0.8454, 0.4712], ["Si", 0.1241, 0.4725, 0.7523], ["N", 0.785, 0.9901, 0.2959], ["O", 0.7907, 0.1977, 0.3454], ["N", 0.7247, 0.7073, 0.5444], ["O", 0.1737, 0.1846, 0.6715], ["Si", 0.3901, 0.5896, 0.2659], ["O", 0.1715, 0.6666, 0.6184], ["N", 0.9688, 0.4277, 0.7768], ["O", 0.4018, 0.4031, 0.622], ["O", 0.0111, 0.2047, 0.2373], ["O", 0.5071, 0.2595, 0.7949], ["Si", 0.4757, 0.3268, 0.5963], ["O", 0.6766, 0.6465, 0.6427], ["Zr", 0.814, 0.4329, 0.638], ["Si", 0.7544, 0.9819, 0.6898], ["O", 0.1655, 0.0677, 0.3923], ["Si", 0.3514, 0.2436, 0.4842], ["O", 0.7603, 0.5409, 0.4632], ["N", 0.4138, 0.3486, 0.3666], ["O", 0.6514, 0.1894, 0.6384], ["O", 0.5957, 0.6303, 0.441], ["O", 0.3383, 0.1528, 0.722], ["O", 0.1998, 0.4547, 0.6319], ["Zr", 0.4279, 0.3125, 0.8481], ["N", 0.6704, 0.3435, 0.3958], ["Si", 0.9865, 0.8228, 0.8299], ["N", 0.742, 0.3546, 0.7106], ["Zr", 0.1917, 0.5223, 0.4744], ["O", 0.3237, 0.0014, 0.7984], ["N", 0.4138, 0.697, 0.6574], ["Zr", 0.8912, 0.861, 0.5023], ["Si", 0.0426, 0.4476, 0.8368], ["O", 0.7536, 0.9698, 0.2084], ["H", 0.4782, 0.9194, 0.2287], ["H", 0.5718, 0.0733, 0.2292], ["H", 0.8151, 0.7631, 0.2746], ["H", 0.2064, 0.2147, 0.2927], ["H", 0.0136, 0.2549, 0.8844], ["H", 0.1177, 0.282, 0.8386], ["H", 0.9525, 0.535, 0.8918], ["H", 0.3154, 0.859, 0.9132]]}, "structure_after_r2scan": {"lattice_angstrom": [[11.424, 0.0, 0.0], [-5.712, 9.894, 0.0], [0.0, 0.0, 26.693]], "sites_fractional": [["W", 0.0941, 0.5796, 0.0537], ["Se", 0.7623, 0.2483, 0.9904], ["Se", 0.7631, 0.2484, 0.1155], ["W", 0.2628, 0.9151, 0.0536], ["Se", 0.9285, 0.582, 0.9912], ["Se", 0.9279, 0.5816, 0.116], ["W", 0.0973, 0.0824, 0.052], ["Se", 0.763, 0.7483, 0.9898], ["Se", 0.7616, 0.7492, 0.1153], ["W", 0.2626, 0.4156, 0.0533], ["Se", 0.9295, 0.0821, 0.9897], ["Se", 0.9306, 0.0815, 0.114], ["W", 0.4293, 0.7477, 0.0529], ["Se", 0.0964, 0.4153, 0.9905], ["Se", 0.0954, 0.4139, 0.1162], ["W", 0.4295, 0.2488, 0.0529], ["Se", 0.0966, 0.9141, 0.9904], ["Se", 0.096, 0.9164, 0.1155], ["W", 0.5961, 0.5819, 0.0524], ["Se", 0.2641, 0.2509, 0.9898], ["Se", 0.2625, 0.2484, 0.1154], ["W", 0.7617, 0.9147, 0.0522], ["Se", 0.4288, 0.5812, 0.99], ["Se", 0.4302, 0.5819, 0.1156], ["W", 0.5959, 0.0814, 0.0532], ["Se", 0.2601, 0.7455, 0.9921], ["Se", 0.2626, 0.7473, 0.1161], ["W", 0.7619, 0.4148, 0.0529], ["Se", 0.4298, 0.0813, 0.9914], ["Se", 0.4298, 0.0827, 0.116], ["W", 0.9289, 0.749, 0.0532], ["Se", 0.5954, 0.4143, 0.9897], ["Se", 0.5957, 0.4157, 0.1154], ["W", 0.9299, 0.2489, 0.0526], ["Se", 0.5947, 0.915, 0.99], ["Se", 0.5947, 0.9136, 0.115], ["O", 0.964, 0.138, 0.3788], ["O", 0.6741, 0.9467, 0.6387], ["Si", 0.8253, 0.8315, 0.7538], ["Si", 0.6752, 0.2052, 0.7019], ["O", 0.4542, 0.4928, 0.7253], ["Si", 0.5085, 0.3009, 0.3883], ["O", 0.1466, 0.4228, 0.4118], ["O", 0.1331, 0.9472, 0.8581], ["O", 0.745, 0.9061, 0.4778], ["O", 0.0551, 0.7815, 0.7816], ["Zr", 0.283, 0.4107, 0.568], ["Si", 0.0338, 0.7768, 0.7207], ["Si", 0.8733, 0.4826, 0.7525], ["O", 0.9929, 0.0889, 0.5078], ["Si", 0.8639, 0.331, 0.2997], ["Zr", 0.5796, 0.7255, 0.5045], ["O", 0.1681, 0.8749, 0.6908], ["O", 0.8801, 0.7187, 0.8559], ["O", 0.3696, 0.1572, 0.8821], ["O", 0.9208, 0.0815, 0.6735], ["O", 0.7539, 0.7708, 0.2519], ["O", 0.5308, 0.7737, 0.254], ["O", 0.2223, 0.6739, 0.4219], ["N", 0.4326, 0.1866, 0.6184], ["N", 0.2158, 0.3141, 0.3072], ["Si", 0.8122, 0.5001, 0.3606], ["O", 0.7416, 0.3358, 0.5004], ["Si", 0.7481, 0.6587, 0.4216], ["O", 0.5193, 0.332, 0.459], ["N", 0.5719, 0.0899, 0.5455], ["O", 0.9488, 0.6094, 0.709], ["O", 0.7231, 0.1242, 0.4613], ["Si", 0.2961, 0.0024, 0.8612], ["Si", 0.6988, 0.8766, 0.2541], ["Si", 0.9992, 0.216, 0.5352], ["O", 0.7437, 0.1169, 0.717], ["N", 0.7121, 0.861, 0.7256], ["O", 0.7541, 0.6084, 0.3653], ["Si", 0.3844, 0.4488, 0.3241], ["O", 0.3087, 0.099, 0.4768], ["O", 0.5271, 0.1246, 0.7271], ["O", 0.2696, 0.3083, 0.4631], ["O", 0.1052, 0.3688, 0.516], ["Zr", 0.0643, 0.7136, 0.4405], ["O", 0.4263, 0.136, 0.3903], ["Zr", 0.158, 0.5522, 0.3571], ["N", 0.2604, 0.5148, 0.2318], ["N", 0.0363, 0.417, 0.3009], ["O", 0.328, 0.902, 0.8922], ["O", 0.3125, 0.8732, 0.5336], ["O", 0.6144, 0.5139, 0.8565], ["O", 0.4546, 0.965, 0.6316], ["O", 0.2223, 0.5443, 0.8049], ["Zr", 0.5727, 0.6664, 0.6907], ["Si", 0.7527, 0.6267, 0.5907], ["O", 0.2018, 0.6065, 0.707], ["Si", 0.5155, 0.8626, 0.6247], ["O", 0.0355, 0.8116, 0.5059], ["Si", 0.8171, 0.0843, 0.3524], ["Si", 0.7499, 0.6014, 0.8247], ["O", 0.0908, 0.6155, 0.5052], ["O", 0.0693, 0.3354, 0.8555], ["Si", 0.1375, 0.3794, 0.2624], ["Si", 0.2631, 0.6256, 0.6506], ["O", 0.0895, 0.2325, 0.5865], ["Si", 0.858, 0.1264, 0.2436], ["O", 0.8864, 0.8003, 0.4322], ["O", 0.3704, 0.5718, 0.5207], ["O", 0.6945, 0.9699, 0.3871], ["O", 0.8048, 0.2361, 0.249], ["O", 0.4002, 0.3153, 0.5425], ["Si", 0.5296, 0.116, 0.6056], ["O", 0.9236, 0.8246, 0.7107], ["Si", 0.278, 0.0455, 0.4174], ["Si", 0.4238, 0.1344, 0.7651], ["O", 0.2102, 0.8873, 0.4138], ["Zr", 0.3035, 0.3153, 0.7397], ["O", 0.8536, 0.2053, 0.546], ["N", 0.971, 0.5732, 0.3847], ["N", 0.3419, 0.5785, 0.3301], ["Si", 0.4675, 0.9196, 0.5236], ["O", 0.8034, 0.4334, 0.3057], ["N", 0.6678, 0.4473, 0.593], ["Zr", 0.1275, 0.7765, 0.5654], ["O", 0.7981, 0.5046, 0.7992], ["O", 0.5103, 0.8316, 0.5645], ["Zr", 0.051, 0.2716, 0.6584], ["O", 0.9309, 0.9217, 0.7985], ["O", 0.725, 0.6785, 0.7768], ["O", 0.9073, 0.6444, 0.6012], ["O", 0.1411, 0.9454, 0.5961], ["O", 0.2815, 0.3221, 0.8157], ["O", 0.481, 0.0183, 0.2353], ["Zr", 0.2357, 0.0572, 0.6535], ["O", 0.4813, 0.5199, 0.2756], ["Si", 0.6901, 0.3968, 0.4569], ["O", 0.9529, 0.3723, 0.6398], ["O", 0.147, 0.362, 0.7284], ["Si", 0.7228, 0.1885, 0.5147], ["Zr", 0.1614, 0.2508, 0.3895], ["N", 0.0382, 0.5392, 0.8864], ["Si", 0.6633, 0.9672, 0.4456], ["N", 0.5097, 0.8669, 0.4713], ["Si", 0.1463, 0.4968, 0.7509], ["N", 0.7984, 0.0136, 0.2948], ["O", 0.8038, 0.2196, 0.3455], ["N", 0.743, 0.7278, 0.5445], ["O", 0.2027, 0.2149, 0.6705], ["Si", 0.4028, 0.6105, 0.2651], ["O", 0.1951, 0.6872, 0.615], ["N", 0.993, 0.453, 0.7762], ["O", 0.4312, 0.4381, 0.6179], ["O", 0.0221, 0.2272, 0.2355], ["O", 0.4885, 0.2848, 0.7905], ["Si", 0.4976, 0.3496, 0.5971], ["O", 0.6984, 0.6635, 0.6428], ["Zr", 0.8354, 0.4519, 0.6394], ["Si", 0.764, 0.0001, 0.6899], ["O", 0.1752, 0.0885, 0.3947], ["Si", 0.3654, 0.2579, 0.485], ["O", 0.7711, 0.559, 0.463], ["N", 0.4197, 0.3686, 0.3686], ["O", 0.6703, 0.2099, 0.6388], ["O", 0.6098, 0.6513, 0.441], ["O", 0.3046, 0.1328, 0.7315], ["O", 0.2233, 0.4751, 0.6283], ["Zr", 0.4371, 0.3379, 0.854], ["N", 0.6806, 0.3644, 0.3945], ["Si", 0.0038, 0.8449, 0.8259], ["N", 0.7614, 0.3717, 0.7113], ["Zr", 0.2049, 0.5465, 0.4749], ["O", 0.3616, 0.0148, 0.8054], ["N", 0.4362, 0.7165, 0.6566], ["Zr", 0.908, 0.8841, 0.5018], ["Si", 0.0736, 0.4902, 0.8357], ["O", 0.7608, 0.994, 0.2075], ["H", 0.4839, 0.9358, 0.2386], ["H", 0.5744, 0.0892, 0.236], ["H", 0.8426, 0.8007, 0.2646], ["H", 0.2177, 0.2331, 0.2918], ["H", 0.0508, 0.3193, 0.8912], ["H", 0.1479, 0.326, 0.8447], ["H", 0.9927, 0.595, 0.8887], ["H", 0.2594, 0.8162, 0.9061]]}, "definitions": "The barrier for holes is the channel's valence edge less the insulator's, and that for electrons is the insulator's conduction edge less the channel's. By our own rule, the glass's valence edge passes over one filled level for every 20 anions, which in oxides usually puts it 0.2 to 0.7 eV under the highest, and with nitrogen can put it further. Its conduction edge passes over up to as many empty levels that are spread over fewer than ten atoms.", "run_times": ["r²SCAN and HSE06 on the channel in our DFT code, 2 runs (3 to 12 atoms): 24 to 45 s each on 16 vCPUs (AMD EPYC, Intel Xeon).", "melt, quench and vibrations of the glass with PET-MAD, 6 runs (113 atoms): 938 to 1,040 s each on 4 vCPUs (Intel Xeon).", "r²SCAN relaxation of the glass in our DFT code, 6 runs (113 atoms): 189 to 367 s each on 16 vCPUs (AMD EPYC).", "levels of the glass in our DFT code, once with HSE06 and twice with dielectric-dependent PBE0, 6 runs (113 atoms): 261 to 456 s each on 16 vCPUs (AMD EPYC, Intel Xeon).", "melt and quench of the film with PET-MAD, 16 runs (144 atoms): 1,112 to 2,999 s each on 4 vCPUs (AMD EPYC, Intel Xeon).", "relaxation of the sheet on the film with PET-MAD and D3, 16 runs (180 atoms): 383 to 967 s each on 4 vCPUs (AMD EPYC, Intel Xeon).", "r²SCAN+rVV10 relaxation of the stack in our DFT code, 16 runs (180 atoms): 77 to 222 s each on 16 vCPUs (AMD EPYC, Intel Xeon)."]}